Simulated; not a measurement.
{"formula": "Ca2CdCl6", "space_group": "C2/m", "property": "effective masses", "method": {"name": "r²SCAN+rVV10 without spin–orbit coupling or phonons, as the bare bands' conductivity masses, averaged over each edge's carriers at 300 K", "program": "The DFT code and BoltzTraP2 26.3.1", "known_error": "In our tests against HSE06 with spin–orbit coupling, r²SCAN's mean masses were 8% off for the electrons of 12 semiconductors and 13% off for the holes of nine, which were mostly too light."}, "notes": ["A carrier's mass is the harmonic mean over directions.", "The distance to the next band is the least at one k-point, among the states within 0.1 eV of the edge.", "The remaining notes are on the crystal's structure and ground state.", "The gap of a halide in r²SCAN+rVV10 is typically 25 to 35% too narrow, by our tests."], "caution": "The crystal's structure or ground state is in some doubt; see the notes after the results.", "structure": {"cell": {"a": 13.457, "b": 3.993, "c": 9.038, "beta": 99.56}, "sites": [["Ca", "4i", 0.3338, 0, 0.6725], ["Cd", "2a", 0, 0, 0], ["Cl", "4i", 0.0259, 0, 0.2951], ["Cl", "4i", 0.3054, 0, 0.3653], ["Cl", "4i", 0.3668, 0, 0.98]], "relaxed_in": "r²SCAN+rVV10", "starting_structure": "a calculated one from the Alexandria database"}, "values": {"electron_mass_mₑ": 0.55, "electron_masses_by_direction_mₑ": {"along b": 0.44, "at 2° from [101]": 0.6, "at 24° from [10−1]": 0.66}, "electron_mass_within_layers_mₑ": 0.51, "electron_density_of_states_mass_mₑ": 0.54, "effective_density_of_conduction_states_at_300_K_per_cm3": 1e+19, "conduction_bottom_at": "Γ", "distance_to_the_next_conduction_band_eV": 1.5, "hole_mass_mₑ": 2.5, "hole_masses_by_direction_mₑ": {"at 8° from a": 1.2, "along b": 4.6, "at 8° from the normal to the ab plane": 7.1}, "hole_mass_within_layers_mₑ": 4.3, "hole_density_of_states_mass_mₑ": 7.8, "effective_density_of_valence_states_at_300_K_per_cm3": 5.4e+20, "valence_top_at": "Γ", "distance_to_the_next_valence_band_eV": 0.02}, "ground_state": {"method": "r²SCAN+rVV10", "program": "dft", "energy_above_hull_meV_per_atom": 31, "magnetic_order": "none"}, "notes_on_the_results": {"notes": ["The remaining notes are on the crystal's structure and ground state.", "Started from a learned potential's guess instead, DFT relaxes the crystal into another form, with space group C2/m and 26.42 Å³ per atom, which is 4 meV per atom lower."]}, "run_times": {"this_property": ["r²SCAN+rVV10 single point with band energies, 5 runs (9 atoms, 48 k-points): from 8 s (bands at 64 k-points) to 13 s (bands at 320 k-points) on 16 vCPUs (Intel Xeon), summing to 55 s.", "r²SCAN+rVV10 single point with band energies (9 atoms, 48 k-points, bands at 43 k-points): 7 s on 4 vCPUs (AMD EPYC).", "BoltzTraP2, band interpolation and Boltzmann transport (9 atoms, 7 bands, 626 irreducible k-points): 27 s on 4 vCPUs (AMD EPYC).", "Together these used 17 vCPU-minutes."]}}